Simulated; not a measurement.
{"formula": "Ag2WO4", "space_group": "Fd-3m", "property": "relaxed structure and ground state", "method": {"name": "RPBE", "program": "dft", "in_general": "The crystal is relaxed with density functional theory in a plane-wave PAW code, using RPBE, a GGA functional, with spin. DFT starts from a learned potential's guess (PET-MAD or PET-OMat) where that lies near the starting structure, and from the starting structure too where the guess goes far. A few collinear magnetic orders are tried wherever a moment survives, and the relaxation keeps the starting symmetry unless such an order lowers it. All this is at 0 K, for perfectly ordered crystals, without zero-point energy, spin–orbit coupling, a Hubbard U or long-range dispersion forces."}, "structure": {"origin_choice": 2, "cell": {"a": 9.69}, "sites": [["Ag", "16c", 0, 0, 0], ["W", "8b", 0.375, 0.375, 0.375], ["O", "32e", 0.2675, 0.2675, 0.2675]], "relaxed_in": "RPBE", "starting_structure": "a calculated one from the Open Quantum Materials Database", "before_relaxation": {"space_group": "Fd-3m", "origin_choice": 2, "cell": {"a": 9.34}, "sites": [["Ag", "16c", 0, 0, 0], ["W", "8b", 0.375, 0.375, 0.375], ["O", "32e", 0.2635, 0.2635, 0.2635]]}}, "values": {"volume_Å3_per_atom": 16.25, "density_g_per_cm3": 6.77, "formation_energy_eV_per_atom": -1.182, "band_gap_eV": 1.8, "least_direct_gap_eV": 1.8, "magnetic_order": "none"}, "notes_on_the_results": {"notes": ["Relaxed Ag₂WO₄: space group Fd-3m, 14 atoms in the primitive cell, 16.25 Å³ per atom, 6.77 g/cm³", "Neighbours: Ag has 6 O at 2.60 Å [AgO₆ octahedron, angles 83 to 97°]. W has 4 O at 1.80 Å [WO₄ tetrahedron]. O has 1 W at 1.80 Å and 3 Ag at 2.60 Å. The shortest Ag–Ag distance is 3.43 Å.", "Formation energy: −1.182 eV per atom, from fcc Ag (space group Fm-3m), bcc W (space group Im-3m) and O₂ molecules.", "Magnetism: no moments survive from a start with parallel spins.", "Band gap (RPBE): 1.80 eV, direct, at Γ."]}, "run_times": {"this_calculation": ["The learned potential PET-MAD, first guess at the structure, which DFT may not use (14 atoms): 17 s on 4 vCPUs (AMD EPYC).", "RPBE single point (14 atoms, 4×4×4 k-mesh, spin-polarised): 10 s on 4 vCPUs (AMD EPYC).", "RPBE relaxation, 3 runs (14 atoms): from 8 s to 9 s (both of those: 4×4×4 k-mesh, 5 steps) on 4 vCPUs (AMD EPYC), summing to 25 s.", "RPBE single point with band energies, 2 runs (14 atoms, 4×4×4 k-mesh): 5 s (bands at 2 k-points) and 7 s (bands at 20 k-points) on 4 vCPUs (AMD EPYC).", "Together these used 4.3 vCPU-minutes."]}}